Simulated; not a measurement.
{"formula": "K2Mg(H2P2O7)2·2H2O", "space_group": "P-1", "property": "relaxed structure and formation energy", "method": {"name": "r²SCAN", "program": "dft", "known_error": "On oxides and halides in our tests, it missed measured formation enthalpies by 0.07 eV per atom and volumes by 1% on average. Its competing phases and elements may have used any of our builds. Put on one zero, their energies agreed within 0.13 meV per atom in nine of ten, but about one magnetic run in fifty ended in another state."}, "notes": ["The hull is built from a list of measured and predicted phases of these elements, in the same method. Most of those were relaxed by a learned potential and then loosely by DFT, which in a few left the potential's cell as it was.", "The formation energy leaves out zero-point energy, which matters with so much hydrogen.", "A label such as H1 counts that element's sites, in the structure's order.", "The formation energy is relative to bcc K, hcp Mg, H₂ molecules, black P (measured enthalpies usually start from red P or else from white P, which lies higher) and O₂ molecules.", "Our list of phases has no other structure of this formula, so none was compared.", "The gap in r²SCAN is typically 20 to 30% too narrow, by our tests."], "structure": {"cell": {"a": 6.829, "b": 7.374, "c": 7.58, "alpha": 80.6, "beta": 72.13, "gamma": 82.76}, "sites": [["K", "2i", 0.3832, 0.7593, 0.2063], ["Mg", "1a", 0, 0, 0], ["H", "2i", 0.118, 0.3119, 0.782], ["H", "2i", 0.1298, 0.1748, 0.6406], ["H", "2i", 0.2552, 0.4499, 0.0288], ["H", "2i", 0.4463, 0.2259, 0.4248], ["P", "2i", 0.1772, 0.2237, 0.2532], ["P", "2i", 0.2514, 0.6845, 0.7413], ["O", "2i", 0.056, 0.2047, 0.7668], ["O", "2i", 0.0642, 0.7269, 0.6483], ["O", "2i", 0.2005, 0.1032, 0.1053], ["O", "2i", 0.2372, 0.8215, 0.8712], ["O", "2i", 0.2477, 0.4852, 0.83], ["O", "2i", 0.2644, 0.1432, 0.4108], ["O", "2i", 0.2707, 0.4125, 0.1609], ["O", "2i", 0.4365, 0.7101, 0.5601]], "relaxed_in": "r²SCAN", "before_relaxation": {"source": "a measured one from the Crystallography Open Database", "space_group": "P-1", "cell": {"a": 6.857, "b": 7.362, "c": 7.62, "alpha": 81.04, "beta": 72.25, "gamma": 83.31}, "sites": [["K", "2i", 0.3873, 0.7637, 0.2082], ["Mg", "1a", 0, 0, 0], ["H", "2i", 0.096, 0.296, 0.784], ["H", "2i", 0.119, 0.186, 0.662], ["H", "2i", 0.248, 0.451, 0.041], ["H", "2i", 0.493, 0.249, 0.418], ["P", "2i", 0.1749, 0.2279, 0.2515], ["P", "2i", 0.252, 0.687, 0.7419], ["O", "2i", 0.056, 0.2032, 0.7679], ["O", "2i", 0.0645, 0.7247, 0.652], ["O", "2i", 0.1991, 0.1063, 0.1057], ["O", "2i", 0.2375, 0.8245, 0.8712], ["O", "2i", 0.252, 0.4892, 0.8291], ["O", "2i", 0.2604, 0.1495, 0.4077], ["O", "2i", 0.2666, 0.416, 0.1609], ["O", "2i", 0.4324, 0.7142, 0.5616]]}}, "values": {"formation_energy_eV_per_atom": -1.981, "energy_above_hull_meV_per_atom": 0, "cohesive_energy_eV_per_atom": 4.6, "band_gap_eV": 6.21, "gap_is_direct": true, "least_direct_gap_eV": 6.21, "density_g_per_cm3": 2.28, "volume_Å3_per_atom": 11.52, "magnetic_order": "none", "dimensions_of_bonding": 3, "is_polar": false, "nearest_neighbours_Å": {"H–O": 0.98, "P–O": 1.5, "Mg–O": 2.05, "K–O": 2.77}, "neighbours": {"K": "10 O at 2.77 to 3.38 Å [2 more O at 3.86 to 3.94 Å]", "Mg": "6 O (4 at 2.05 and 2 at 2.10 Å) [MgO₆ octahedron, angles 87 to 93°]", "H1": "1 O at 0.98 Å, facing 1 O at 1.78 Å (O–H···O 172°)", "H2 and H3": "1 O at 0.98 to 1.03 Å, facing 1 O at 1.50 to 1.74 Å (O–H···O 174 to 175°)", "H4": "1 O at 1.02 Å, facing 1 O at 1.49 Å (O–H···O 176°)", "P1 and P2": "4 O at 1.50 to 1.62 Å", "O1": "2 H at 0.98 Å (106° apart), 1 Mg at 2.10 Å and 1 K at 2.92 Å", "O2": "2 P at 1.61 and 1.62 Å (129° apart) and 1 K at 3.38 Å", "O3": "1 P at 1.50 Å, 1 Mg at 2.05 Å and 2 K at 2.78 and 3.24 Å", "O4": "1 P at 1.50 Å, 1 Mg at 2.05 Å and 1 K at 2.95 Å", "O5": "1 H at 1.50 Å (bonded to another atom), 1 P at 1.51 Å and 1 K at 2.88 Å", "O6": "1 H at 1.49 Å (bonded to another atom), 1 P at 1.50 Å and 1 K at 3.34 Å", "O7": "1 H at 1.03 Å, 1 P at 1.57 Å and 2 K at 2.86 and 3.36 Å", "O8": "1 H at 1.02 Å, 1 P at 1.56 Å and 1 K at 2.77 Å"}, "shortest_distances_of_other_pairs_Å": {"K–P": 3.57, "K–Mg": 3.59}, "lowest_mixture_of_other_formulas": [{"formula": "KH2PO4", "space_group": "Fdd2", "share_of_atoms": 0.516, "formation_energy_eV_per_atom": -1.964, "structure_is_from": "the Materials Project"}, {"formula": "MgH2P2O7", "space_group": "C2/c", "share_of_atoms": 0.258, "formation_energy_eV_per_atom": -2.232, "structure_is_by_analogy": true}, {"formula": "Mg(H2PO4)2·2H2O", "space_group": "P2_1/c", "share_of_atoms": 0.226, "formation_energy_eV_per_atom": -1.731, "structure_is_from": "the Materials Project"}], "energy_above_that_mixture_meV_per_atom": 0}, "measured": ["Measured at an unlisted temperature: a = 6.857 Å, b = 7.362 Å, c = 7.620 Å, α = 81.04°, β = 72.25° and γ = 83.31° (Harcharras et al., Journal of Solid State Chemistry 176, 27, 2003; COD 1535028). The relaxed volume is 1.0% smaller. In the measured cell, the relaxed fractional coordinates put every atom but H within 0.06 Å of its measured place, and every H within 0.37 Å. A measured place of H is often rough, above all where it was found with X-rays, which hardly see H and put it too near the atom that it is bonded to.", "Measured on KMg0.5(H2P2O7)(H2O) (alloy, triclinic, P-1): density 2.257 g/cm³ (X-ray density)."], "notes_on_the_results": {"notes": ["DFT reaches this structure both by itself and after a learned potential has taken the relaxation's first steps. No distortion of lower symmetry was looked for, except any that an order of spins or orbitals brings, so the crystal may be unstable against one.", "Through its 6 O, Mg shares corners with 4 P. Through its 4 O, each P shares corners with 1 Mg and 1 P (P–O–P 129°). That count leaves out K.", "The relaxed crystal is itself among the listed phases, one from the Materials Project, and the Materials Project or the COD lists a sample in its space group.", "No moments survive from a start with parallel spins.", "The band gap is direct, at Γ. The valence bands are as high at a point near k = (−0.31, 0.27, 0.37), to within 0.01 eV. Here k is in the reciprocal axes of the conventional cell."]}, "run_times": {"relaxation_and_ground_state": ["The learned potential PET-MAD, first guess at the structure, which DFT may not use (31 atoms): 22 s on 4 vCPUs (AMD EPYC).", "r²SCAN single point, 3 runs (31 atoms): from 9 s (36 k-points, spin-polarised) to 16 s (120 k-points) on 16 vCPUs (AMD EPYC), summing to 35 s.", "r²SCAN relaxation, 2 runs (31 atoms): 14 s (36 k-points, 8 steps) and 18 s (3×3×3 k-mesh, 12 steps) on 16 vCPUs (AMD EPYC).", "r²SCAN single point with band energies, 2 runs (31 atoms, 36 k-points): 9 s (bands at 22 k-points) and 19 s (bands at 145 k-points) on 16 vCPUs (AMD EPYC).", "Together these used 27 vCPU-minutes."]}}